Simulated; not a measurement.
{"material": "amorphous SiO₂/largely crystalline HfO₂ with an oxide layer of Ra", "family": "dipole layers between amorphous silica and largely crystalline hafnia", "design": {"dopant": "Ra", "codopant": null, "share": 50}, "added_cations_1e14_per_cm2": {"Ra": 7.26}, "method": "Learned potentials made this structure. NEP89 quenched the two films, and PET-MAD relaxed them, and then, with every mass set to 25 u, melted the middle of the stack at 5000 K, held it at 3200 K for 4.5 ps, cooled it to 1400 K in 9 ps and then to 100 K, and relaxed it. r²SCAN at 500 eV (PAW, Γ point, dipole correction) then relaxed it for up to 12 steps, towards 0.12 eV/Å. Atoms tagged 0 stayed where the potentials put them, and those tagged 2 moved as one body. The undoped stacks' and crystalline oxides' values were calculated beforehand in the DFT code, with the same PAW files. A threshold shift is the vacuum step of a blank, which is the same stack with a layer of HfO₂, less this stack's.", "check_against_measurements": "This method missed its check: for six elements, differences between mean shifts were 0.32 V off, where 0.25 was allowed and predicting no change gives 0.44. That supports a large change's direction, and not its size. The other quantities are unchecked. No measured shift was compared for Ra.", "limits": "There is no silicon channel, gate metal or fixed charge, and the layer was put at the interface by hand. The potentials have no explicit long-range electrostatics. PET-MAD's energies favour large dipoles more than r²SCAN's do, so it probably exaggerates differences between layers. The slab's free faces can set its gap. The melt's height is fixed by an assumed volume for each oxide, which the added thickness mostly repeats.", "note": "This is one small glass. Its step scatters from glass to glass by 0.6 to 1.2 V, depending on the layer, so only the mean of many is a prediction. A state's shares are as the DFT code divides it among the atoms, and another division would give other shares.", "zero_of_the_shifts": "The blank only adds HfO₂ to HfO₂, which should shift nothing, yet its vacuum step lies 0.26 ± 0.05 V from that of the stack with no layer, for an unknown cause. So the zero of these shifts is unsure by about that much, and those from the blank were mostly more negative than the measured ones.", "threshold_shift_of_all_cells_V": {"mean": -1.057, "standard_error": 0.083, "cells": 127, "mean_from_the_stack_with_no_layer": -0.793}, "r2SCAN": {"vacuum_step_hafnia_less_silica_eV": 1.02, "slab_gap_eV": 2.914, "highest_filled_state_shares": {"O": 0.95, "Si": 0.0, "Hf": 0.04, "Ra": 0.0}, "lowest_empty_state_shares": {"O": 0.66, "Si": 0.19, "Hf": 0.01, "Ra": 0.15}, "threshold_shift_V": -2.31, "largest_force_left_eV_per_angstrom": 0.103, "dopants": {"Ra": {"effective_coordination_number": 4.77, "oxygen_bond_angstrom": 2.723, "share_of_its_oxygens_on_Si": 0.53, "share_of_its_oxygens_on_Hf": 0.5}}, "Si_O_Si_bridges": 43, "oxygens_on_one_Si": 10, "O_O_bonds": 0}, "structure_from_the_learned_potentials": {"cell_angstrom": [10.5, 10.5, 30.0], "elements": "O Si O Si O O O Si Si Si Si O O O O O O O Si O O O O O O O O Si Si O O O Si Si Si Si O O O O O Si O Si Si O O Si O O O Si Si Si O O Si O O O O O O O O O O Si Si O O Si O O O Hf Hf O O O O Hf Hf O O Hf O O O Hf Hf O Hf O O O O O O Hf Hf Hf O Hf Hf O O O O O O O O O Hf Hf Hf O O O O Hf Hf O O O Hf O O Hf O Hf Hf O Hf O O O O Hf O O O O O Ra Ra O Ra O O O O Ra Ra Ra Ra O O Ra", "tags": "0001110010001000011100110010001011000011000011100001111111001111101111101221112211222212211111211122221112111111111222212222221111212121221222221111111111111111", "positions_angstrom": [[5.39, 8.342, 5.757], [2.246, 3.444, 5.841], [2.34, 6.485, 7.825], [3.777, 7.619, 11.006], [9.183, 5.859, 10.685], [10.202, 5.902, 13.685], [1.194, 2.421, 5.123], [0.856, 8.887, 6.339], [7.129, 4.081, 9.899], [4.861, 2.137, 6.455], [2.404, 6.354, 6.196], [0.125, 1.775, 7.448], [10.333, 10.269, 10.107], [1.341, 10.381, 5.902], [5.27, 7.155, 8.072], [6.27, 3.005, 6.467], [5.158, 4.375, 8.316], [1.338, 5.096, 11.01], [0.762, 0.919, 10.862], [1.164, 5.29, 15.873], [3.773, 2.955, 5.548], [7.704, 4.504, 8.351], [8.245, 3.622, 11.001], [3.836, 5.992, 10.942], [3.962, 6.274, 5.827], [1.108, 8.76, 7.937], [2.446, 8.001, 10.08], [6.443, 4.4, 7.32], [5.823, 9.786, 6.37], [7.312, 9.922, 5.782], [5.952, 2.913, 10.061], [1.628, 7.661, 5.601], [7.869, 9.169, 12.178], [7.777, 6.706, 10.529], [0.986, 2.712, 8.428], [5.941, 8.342, 8.928], [6.418, 5.698, 6.328], [5.719, 9.681, 7.999], [10.214, 1.929, 11.662], [1.764, 0.241, 11.863], [4.353, 1.982, 8.006], [0.433, 1.247, 5.945], [5.031, 0.62, 5.897], [8.786, 10.09, 6.334], [8.642, 2.093, 11.361], [5.06, 8.429, 10.299], [3.585, 8.199, 12.46], [1.553, 7.498, 8.838], [9.752, 8.802, 6.071], [9.444, 0.815, 5.482], [1.853, 4.984, 5.506], [2.929, 4.648, 11.223], [0.082, 5.266, 9.985], [10.5, 6.244, 15.241], [3.36, 3.539, 10.065], [7.743, 1.736, 12.651], [6.914, 0.851, 13.848], [6.666, 5.502, 10.575], [0.121, 3.906, 9.075], [8.699, 10.322, 7.95], [8.362, 1.49, 9.882], [7.428, 7.67, 9.261], [7.606, 7.529, 11.935], [0.255, 6.668, 9.202], [1.485, 1.766, 9.657], [2.088, 3.343, 7.44], [3.217, 4.038, 12.641], [8.824, 10.479, 9.54], [4.593, 3.136, 9.129], [7.713, 0.73, 15.211], [6.638, 9.899, 12.985], [5.295, 6.881, 6.47], [8.633, 2.182, 19.181], [7.836, 0.564, 24.873], [7.508, 9.314, 23.06], [4.702, 5.841, 20.552], [7.46, 0.576, 19.804], [6.14, 7.544, 21.149], [10.277, 0.569, 24.822], [4.979, 9.32, 22.863], [0.734, 9.631, 19.078], [2.202, 4.034, 19.66], [1.146, 4.064, 23.348], [2.585, 4.063, 24.875], [5.026, 7.569, 24.822], [8.982, 5.814, 24.448], [0.7, 5.345, 19.051], [7.836, 4.064, 24.877], [2.259, 2.314, 23.06], [10.038, 2.284, 20.795], [7.406, 7.68, 19.482], [8.593, 9.466, 19.181], [7.165, 5.88, 16.974], [6.107, 0.622, 21.295], [2.586, 0.563, 24.874], [7.469, 3.948, 17.424], [8.892, 0.562, 21.172], [0.923, 0.61, 21.197], [7.508, 2.315, 23.061], [3.73, 5.813, 24.449], [3.731, 9.312, 24.448], [6.396, 4.066, 23.35], [6.064, 5.712, 15.374], [7.425, 4.007, 19.496], [10.119, 9.286, 20.74], [2.258, 9.314, 23.06], [6.109, 4.082, 21.073], [3.707, 7.672, 20.387], [8.868, 7.602, 20.866], [0.824, 7.548, 21.132], [6.091, 5.889, 18.982], [3.456, 5.418, 18.947], [6.11, 2.177, 19.24], [3.62, 4.076, 21.101], [4.726, 2.323, 20.749], [1.145, 0.564, 23.349], [8.982, 2.315, 24.45], [10.277, 4.069, 24.819], [10.231, 2.321, 22.864], [6.053, 9.499, 19.26], [7.837, 7.564, 24.874], [1.146, 7.564, 23.346], [8.981, 9.314, 24.449], [2.586, 7.563, 24.872], [10.23, 9.323, 22.863], [10.229, 5.823, 22.863], [4.788, 9.264, 20.807], [5.441, 1.471, 14.03], [8.909, 4.054, 20.876], [10.041, 5.859, 20.676], [2.258, 5.813, 23.06], [2.115, 0.648, 19.359], [6.395, 7.564, 23.348], [3.634, 0.444, 20.707], [6.395, 0.564, 23.348], [8.534, 5.849, 19.081], [7.508, 5.813, 23.062], [10.277, 7.569, 24.819], [0.899, 4.016, 21.25], [3.731, 2.313, 24.45], [4.981, 2.32, 22.866], [5.026, 4.068, 24.821], [5.027, 0.566, 24.82], [4.979, 5.823, 22.865], [0.445, 7.797, 15.429], [7.817, 4.921, 13.543], [5.019, 1.129, 16.94], [9.022, 5.884, 15.987], [2.157, 7.584, 18.216], [3.07, 10.281, 17.876], [7.365, 7.814, 17.403], [9.181, 9.435, 12.985], [3.39, 2.412, 19.087], [0.808, 8.19, 12.628], [9.172, 9.441, 16.482], [4.29, 0.558, 11.796], [3.557, 5.447, 14.692], [0.862, 2.348, 19.152], [7.841, 9.707, 10.609], [10.092, 3.543, 17.118]]}, "structure_after_r2SCAN": {"cell_angstrom": [10.5, 10.5, 30.0], "elements": "O Si O Si O O O Si Si Si Si O O O O O O O Si O O O O O O O O Si Si O O O Si Si Si Si O O O O O Si O Si Si O O Si O O O Si Si Si O O Si O O O O O O O O O O Si Si O O Si O O O Hf Hf O O O O Hf Hf O O Hf O O O Hf Hf O Hf O O O O O O Hf Hf Hf O Hf Hf O O O O O O O O O Hf Hf Hf O O O O Hf Hf O O O Hf O O Hf O Hf Hf O Hf O O O O Hf O O O O O Ra Ra O Ra O O O O Ra Ra Ra Ra O O Ra", "tags": "0001110010001000011100110010001011000011000011100001111111001111101111101221112211222212211111211122221112111111111222212222221111212121221222221111111111111111", "positions_angstrom": [[5.39, 8.342, 5.757], [2.246, 3.444, 5.841], [2.34, 6.485, 7.825], [3.796, 7.566, 10.954], [9.197, 5.867, 10.659], [10.316, 5.934, 13.576], [1.194, 2.421, 5.123], [0.856, 8.887, 6.339], [7.179, 4.066, 9.918], [4.861, 2.137, 6.455], [2.404, 6.354, 6.196], [0.125, 1.775, 7.448], [10.356, 10.252, 10.08], [1.341, 10.381, 5.902], [5.27, 7.155, 8.072], [6.27, 3.005, 6.467], [5.158, 4.375, 8.316], [1.394, 5.105, 10.956], [0.816, 0.885, 10.825], [1.302, 5.127, 15.706], [3.773, 2.955, 5.548], [7.704, 4.504, 8.351], [8.3, 3.62, 11.004], [3.881, 5.965, 10.684], [3.962, 6.274, 5.827], [1.108, 8.76, 7.937], [2.429, 7.997, 10.087], [6.443, 4.4, 7.32], [5.823, 9.786, 6.37], [7.312, 9.922, 5.782], [6.0, 2.894, 10.032], [1.628, 7.661, 5.601], [7.892, 9.187, 12.11], [7.784, 6.7, 10.514], [0.986, 2.712, 8.428], [5.941, 8.342, 8.928], [6.418, 5.698, 6.328], [5.719, 9.681, 7.999], [10.314, 1.932, 11.621], [1.861, 0.221, 11.786], [4.353, 1.982, 8.006], [0.433, 1.247, 5.945], [5.031, 0.62, 5.897], [8.786, 10.09, 6.334], [8.733, 2.101, 11.379], [5.045, 8.448, 10.28], [3.643, 7.96, 12.473], [1.553, 7.498, 8.838], [9.752, 8.802, 6.071], [9.444, 0.815, 5.482], [1.853, 4.984, 5.506], [2.992, 4.672, 11.187], [0.104, 5.274, 9.987], [10.643, 6.121, 15.155], [3.399, 3.468, 10.096], [7.875, 1.744, 12.685], [7.03, 0.828, 13.847], [6.694, 5.48, 10.576], [0.121, 3.906, 9.075], [8.699, 10.322, 7.95], [8.422, 1.498, 9.896], [7.421, 7.637, 9.225], [7.605, 7.552, 11.89], [0.254, 6.653, 9.156], [1.51, 1.739, 9.604], [2.088, 3.343, 7.44], [3.333, 4.196, 12.636], [8.845, 10.483, 9.542], [4.622, 3.13, 9.137], [7.81, 0.642, 15.208], [6.686, 9.925, 12.929], [5.295, 6.881, 6.47], [8.898, 2.096, 19.11], [8.094, 0.481, 24.781], [7.766, 9.231, 22.968], [4.947, 5.772, 20.46], [7.721, 0.486, 19.738], [6.402, 7.454, 21.074], [10.535, 0.486, 24.73], [5.238, 9.237, 22.772], [1.0, 9.56, 18.967], [2.457, 3.976, 19.574], [1.404, 3.981, 23.256], [2.843, 3.98, 24.783], [5.284, 7.485, 24.73], [9.24, 5.731, 24.356], [0.95, 5.28, 18.966], [8.094, 3.981, 24.785], [2.517, 2.231, 22.969], [10.314, 2.193, 20.694], [7.671, 7.6, 19.406], [8.863, 9.382, 19.114], [7.338, 5.773, 16.934], [6.358, 0.528, 21.213], [2.844, 0.48, 24.783], [7.629, 3.834, 17.367], [9.15, 0.478, 21.096], [1.192, 0.542, 21.094], [7.766, 2.232, 22.969], [3.989, 5.73, 24.358], [3.99, 9.229, 24.356], [6.654, 3.982, 23.258], [6.166, 5.661, 15.38], [7.688, 3.906, 19.443], [10.403, 9.205, 20.636], [2.516, 9.231, 22.968], [6.36, 4.006, 20.995], [3.975, 7.603, 20.274], [9.141, 7.519, 20.772], [1.09, 7.47, 21.033], [6.34, 5.82, 18.901], [3.722, 5.346, 18.868], [6.375, 2.095, 19.201], [3.868, 4.01, 21.029], [4.966, 2.244, 20.659], [1.403, 0.481, 23.257], [9.24, 2.231, 24.358], [10.535, 3.986, 24.727], [10.489, 2.238, 22.772], [6.335, 9.395, 19.189], [8.095, 7.481, 24.782], [1.404, 7.481, 23.255], [9.239, 9.231, 24.357], [2.844, 7.479, 24.781], [10.488, 9.24, 22.771], [10.488, 5.74, 22.771], [5.054, 9.175, 20.717], [5.582, 1.502, 14.009], [9.173, 3.951, 20.822], [10.294, 5.762, 20.578], [2.516, 5.729, 22.968], [2.369, 0.601, 19.178], [6.654, 7.481, 23.257], [3.899, 0.33, 20.512], [6.653, 0.48, 23.256], [8.778, 5.726, 19.04], [7.767, 5.73, 22.97], [10.535, 7.486, 24.727], [1.162, 3.931, 21.163], [3.989, 2.23, 24.358], [5.239, 2.237, 22.774], [5.284, 3.985, 24.729], [5.285, 0.482, 24.729], [5.238, 5.74, 22.773], [0.646, 7.656, 15.41], [7.905, 4.994, 13.52], [5.247, 1.419, 16.866], [9.172, 5.726, 15.873], [2.353, 7.476, 18.114], [3.224, 10.428, 17.573], [7.673, 7.689, 17.342], [9.242, 9.488, 12.824], [3.661, 2.378, 19.012], [0.892, 8.216, 12.698], [9.408, 9.376, 16.48], [4.365, 0.705, 11.885], [3.646, 5.826, 14.599], [1.117, 2.289, 19.025], [7.808, 9.697, 10.523], [10.254, 3.39, 17.007]]}, "run_times": ["melt and quench of 2 cells with the learned potential PET-MAD, 64 runs (160 atoms): 1,939 to 7,159 s each on 4 vCPUs (AMD EPYC, Intel Xeon).", "r²SCAN relaxation, 127 runs (160 atoms): 325 to 2,593 s each on 16 vCPUs (AMD EPYC, Intel Xeon).", "HSE06 single point, 4 runs (160 atoms): 514 to 801 s each on 16 vCPUs (AMD EPYC, Intel Xeon)."]}